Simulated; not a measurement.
{"formula": "ScAlN2", "space_group": "Pmc2_1", "property": "core-level binding energy in X-ray photoemission", "of": {"line": "N 1s"}, "method": {"name": "HSE06 without the valence electrons' spin–orbit coupling, with a core electron taken out of one atom in a supercell of 64 atoms, and the valence electrons relaxed (ΔSCF)", "program": "dft", "known_error": "In our tests without moments, this calculation in HSE06 missed 25 measured lines of B to Ti by 0.45 eV on average, mostly on the low side."}, "notes": ["The hole leaves the supercell charged. The DFT code adds 0.42 eV for its periodic images, with the electrons' permittivity of 5.2 to 5.6 that it gives in r²SCAN.", "Counted from the valence band's top, an energy tells as much of that top as of the atom's charge, and a spectrum that is counted from the Fermi level would lie higher.", "The sites of N are numbered as the structure lists them, and a value without a site is the mean over its atoms.", "The energies are the calculation's own, with no measured line to set their scale. In the supercell, the DFT code's search for a lower state of the electrons was off. Satellites, vibrations and surfaces are left out.", "The remaining notes are on the crystal's structure and ground state.", "The gap in r²SCAN is typically 20 to 30% too narrow, by our tests."], "values": {"binding_energy_from_the_valence_band_top_eV": 393.5, "binding_energy_from_the_valence_band_top_by_site_eV": {"N1": 393.67, "N2": 393.32}, "counted_from": "the valence band's top"}, "structure": {"cell": {"a": 3.323, "b": 5.904, "c": 4.952}, "sites": [["Sc", "2a", 0, 0.1755, 0], ["Al", "2b", 0.5, 0.3403, 0.4814], ["N", "2a", 0, 0.1831, 0.5643], ["N", "2b", 0.5, 0.3594, 0.1015]], "relaxed_in": "r²SCAN", "starting_structure": "an ordered model of a disordered alloy, made by putting other elements into a structure from the Materials Project or the Crystallography Open Database and relaxing it with the learned potential PET-OMat"}, "ground_state": {"method": "r²SCAN", "program": "dft", "energy_above_hull_meV_per_atom": 197, "magnetic_order": "none"}, "notes_on_the_results": {"notes": ["The same calculation in plain r²SCAN gives a mean of 394.56 eV. Part of that difference is the core's own, and alike in all of the element's crystals.", "The remaining notes are on the crystal's structure and ground state.", "Another structure of this formula, one from the Materials Project in space group Pna2_1, lies 20 meV per atom below the crystal."]}, "run_times": {"this_property": ["HSE06 single point (8 atoms, 64 k-points): 11 s on 16 vCPUs (AMD EPYC).", "r²SCAN DFPT permittivity and Born charges with their ground state (8 atoms, 90 k-points, further k-points of its own for the field's response): 16 s on 4 vCPUs (AMD EPYC).", "pydefect, image-charge correction: 3 s on 4 vCPUs (Intel Xeon).", "HSE06 ΔSCF core-level binding energy from a ground state and a spin-polarised core-hole run, 2 runs (64 atoms, 8 k-points): 20 to 22 min each on 16 vCPUs (AMD EPYC).", "r²SCAN single point (8 atoms, 64 k-points): 6 s on 4 vCPUs (AMD EPYC).", "r²SCAN ΔSCF core-level binding energy from a ground state and a spin-polarised core-hole run, 2 runs (64 atoms, 8 k-points): 42 to 44 s each on 16 vCPUs (AMD EPYC).", "Together these used 12 vCPU-hours."]}}